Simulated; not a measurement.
{"formula": "C18H12N2S2", "space_group": "C2", "property": "electric field gradients and quadrupole couplings", "method": {"name": "r²SCAN+rVV10", "program": "dft", "known_error": "In our tests on 74 crystals, 83 quadrupole couplings of various elements lay typically 10% from the measured ones, and within 25% four times in five, though small ones can be far off."}, "notes": ["The gradients are for atoms at rest. Vzz is the tensor's principal value of largest size. A coupling is the size of eQVzz/h, for the isotope's tabulated quadrupole moment Q (Stone, IAEA, INDC(NDS)-0833, 2021). A site's number counts its element's sites in the structure's order.", "Our tests had no ²H, and no ¹⁴N in a molecule. Where water or a CH₃, NH₃ or NH₄ group turns, a measured coupling is an average, and can be far smaller.", "The remaining notes are on the crystal's structure and ground state.", "In a crystal of molecules, the gap in r²SCAN+rVV10 was typically 35 to 45% narrower than by G₀W₀ in our tests."], "caution": "Some of these results are doubtful; see the notes after them.", "values": {"sites": {"C1": {"Vzz_1e21_V_per_m2": -1.45, "asymmetry": 0.15}, "C2": {"Vzz_1e21_V_per_m2": 2.8, "asymmetry": 0.16}, "C3": {"Vzz_1e21_V_per_m2": 2.95, "asymmetry": 0.19}, "C4": {"Vzz_1e21_V_per_m2": 1.84, "asymmetry": 0.26}, "C5": {"Vzz_1e21_V_per_m2": 2.33, "asymmetry": 0.67}, "C6": {"Vzz_1e21_V_per_m2": 3.22, "asymmetry": 0.02}, "C7": {"Vzz_1e21_V_per_m2": 2.84, "asymmetry": 0.2}, "C8": {"Vzz_1e21_V_per_m2": 2.46, "asymmetry": 0.85}, "C9": {"Vzz_1e21_V_per_m2": 3.22, "asymmetry": 0.04}, "H1": {"Vzz_1e21_V_per_m2": 2.89, "asymmetry": 0.07, "isotope": "2H", "quadrupole_coupling_size_MHz": 0.2, "highest_NQR_line_MHz": 0.153}, "H2": {"Vzz_1e21_V_per_m2": 2.87, "asymmetry": 0.07, "isotope": "2H", "quadrupole_coupling_size_MHz": 0.198, "highest_NQR_line_MHz": 0.152}, "H3": {"Vzz_1e21_V_per_m2": 2.79, "asymmetry": 0.05, "isotope": "2H", "quadrupole_coupling_size_MHz": 0.193, "highest_NQR_line_MHz": 0.147}, "H4": {"Vzz_1e21_V_per_m2": 2.88, "asymmetry": 0.07, "isotope": "2H", "quadrupole_coupling_size_MHz": 0.199, "highest_NQR_line_MHz": 0.153}, "H5": {"Vzz_1e21_V_per_m2": 2.86, "asymmetry": 0.05, "isotope": "2H", "quadrupole_coupling_size_MHz": 0.198, "highest_NQR_line_MHz": 0.151}, "H6": {"Vzz_1e21_V_per_m2": 2.69, "asymmetry": 0.08, "isotope": "2H", "quadrupole_coupling_size_MHz": 0.186, "highest_NQR_line_MHz": 0.143}, "N": {"Vzz_1e21_V_per_m2": -7.71, "asymmetry": 0.44, "Vzz_axis": "at 40° to its shortest bond (to C)", "isotope": "14N", "quadrupole_coupling_size_MHz": 3.81, "highest_NQR_line_MHz": 3.28}, "S": {"Vzz_1e21_V_per_m2": 20.1, "asymmetry": 0.47, "isotope": "33S", "quadrupole_coupling_size_MHz": 33.7, "highest_NQR_line_MHz": 17.4}}}, "structure": {"cell": {"a": 17.733, "b": 5.827, "c": 7.79, "beta": 115.17}, "sites": [["C", "4c", 0.0396, -0.0042, 0.4931], ["C", "4c", 0.0913, 0.2849, 0.8667], ["C", "4c", 0.1067, 0.4528, 0.0042], ["C", "4c", 0.1097, 0.1313, 0.5859], ["C", "4c", 0.1228, 0.3075, 0.7305], ["C", "4c", 0.1535, 0.6461, 0.008], ["C", "4c", 0.1716, 0.5, 0.7386], ["C", "4c", 0.1713, 0.0714, 0.5223], ["C", "4c", 0.1865, 0.6677, 0.8757], ["H", "4c", 0.0564, 0.133, 0.8682], ["H", "4c", 0.0823, 0.431, 0.1096], ["H", "4c", 0.1651, 0.7774, 0.1148], ["H", "4c", 0.1979, 0.5184, 0.6367], ["H", "4c", 0.2245, 0.8153, 0.8804], ["H", "4c", 0.2323, 0.1517, 0.5732], ["N", "4c", 0.1528, 0.9056, 0.3957], ["S", "4c", 0.0582, 0.8117, 0.3438]], "relaxed_in": "r²SCAN+rVV10", "starting_structure": "a measured one from the Crystallography Open Database"}, "ground_state": {"method": "r²SCAN+rVV10", "program": "dft", "energy_above_hull_meV_per_atom": 232, "magnetic_order": "none"}, "notes_on_the_results": {"notes": ["By Löwdin's projections, N's p orbital along the axis of Vzz holds 1.56 electrons, and the two across it 1.19 each on average. These counts move charge from anions to cations, so they compare only between sites with like neighbours, and to about 0.03 electron. In our tests such counts followed large changes of a gradient, but not always those of about 10%.", "Where the asymmetry is near 1, Vzz's sign and axis say little."]}, "run_times": {"this_property": ["r²SCAN+rVV10 single point with electric field gradients (34 atoms, 120 k-points): 15 s on 16 vCPUs (AMD EPYC).", "r²SCAN+rVV10 single point (34 atoms, 120 k-points): 27 s on 16 vCPUs (Intel Xeon).", "Together these used 11 vCPU-minutes."]}}